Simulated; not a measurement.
{"formula": "YAgGe2", "space_group": "P2_1/m", "property": "electric field gradients and quadrupole couplings", "method": {"name": "r²SCAN", "program": "dft", "known_error": "In our tests on 74 crystals, 83 quadrupole couplings of various elements lay typically 10% from the measured ones, and within 25% four times in five, though small ones can be far off."}, "notes": ["The gradients are for atoms at rest. Vzz is the tensor's principal value of largest size. A coupling is the size of eQVzz/h, for the isotope's tabulated quadrupole moment Q (Stone, IAEA, INDC(NDS)-0833, 2021). A site's number counts its element's sites in the structure's order."], "caution": "Some of these results are doubtful; see the notes after them.", "structure": {"cell": {"a": 4.253, "b": 4.271, "c": 9.195, "beta": 102.96}, "sites": [["Y", "2e", 0.0932, 0.25, 0.2052], ["Ag", "2e", 0.7279, 0.25, 0.4973], ["Ge", "2e", 0.3113, 0.25, 0.6762], ["Ge", "2e", 0.5693, 0.25, 0.9412]], "relaxed_in": "r²SCAN", "starting_structure": "a calculated one from the Alexandria database"}, "values": {"sites": {"Y": {"Vzz_1e21_V_per_m2": 0.46, "asymmetry": 0.26}, "Ag": {"Vzz_1e21_V_per_m2": -2.91, "asymmetry": 0.18}, "Ge1": {"Vzz_1e21_V_per_m2": 8.19, "asymmetry": 0.19, "Vzz_axis": "towards a neighbouring Ge", "isotope": "73Ge", "quadrupole_coupling_size_MHz": 38.8, "highest_NQR_line_MHz": 6.45}, "Ge2": {"Vzz_1e21_V_per_m2": 6.18, "asymmetry": 0.43, "Vzz_axis": "along b", "isotope": "73Ge", "quadrupole_coupling_size_MHz": 29.3, "highest_NQR_line_MHz": 4.81}}}, "ground_state": {"method": "r²SCAN", "program": "dft", "energy_above_hull_meV_per_atom": 94, "magnetic_order": "none"}, "notes_on_the_results": {"notes": ["By Löwdin's projections, Ge1's p orbital along the axis of Vzz holds 0.95 electrons, and the two across it 1.19 each on average; Ge2's p orbital along the axis of Vzz holds 0.88 electrons, and the two across it 1.00 each on average. These counts move charge from anions to cations, so they compare only between sites with like neighbours, and to about 0.03 electron. In our tests such counts followed large changes of a gradient, but not always those of about 10%.", "At Y and Ag, a coarser mesh of k-points may change the gradient by up to a quarter, or by 0.04 × 10²¹ V/m² where it is small."]}, "run_times": {"this_property": ["r²SCAN single point with electric field gradients, 2 runs (8 atoms): 13 s (1,200 k-points) and 27 s (2,508 k-points) on 16 vCPUs (AMD EPYC).", "r²SCAN single point (8 atoms, 600 k-points): 26 s on 16 vCPUs (Intel Xeon).", "Together these used 18 vCPU-minutes."]}}